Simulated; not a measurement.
{"formula": "Pd3Sn2P", "space_group": "Cmc2_1", "property": "electric field gradients and quadrupole couplings", "method": {"name": "r²SCAN", "program": "dft", "known_error": "In our tests on 74 crystals, 83 quadrupole couplings of various elements lay typically 10% from the measured ones, and within 25% four times in five, though small ones can be far off."}, "notes": ["The gradients are for atoms at rest. Vzz is the tensor's principal value of largest size. A site's number counts its element's sites in the structure's order.", "Spin–orbit coupling is left out, which can move the gradients at and beside Sn. In our tests it moved some heavy elements' by next to nothing, and Bi's in Bi₂Se₃ by over half."], "caution": "Some of these results are doubtful; see the notes after them.", "values": {"sites": {"Pd1": {"Vzz_1e21_V_per_m2": null}, "Pd2": {"Vzz_1e21_V_per_m2": null}, "Sn": {"Vzz_1e21_V_per_m2": 17.6, "asymmetry": 0.83}, "P": {"Vzz_1e21_V_per_m2": -2.83, "asymmetry": 0.95, "Vzz_axis": "towards a neighbouring Pd"}}}, "structure": {"cell": {"a": 11.59, "b": 6.722, "c": 5.612}, "sites": [["Pd", "4a", 0, 0.0501, 0], ["Pd", "8b", 0.1239, 0.4528, 0.0163], ["Sn", "8b", 0.1763, 0.1683, 0.7007], ["P", "4a", 0, 0.2977, 0.3107]], "relaxed_in": "r²SCAN", "starting_structure": "a calculated one from the Alexandria database"}, "ground_state": {"method": "r²SCAN", "program": "dft", "energy_above_hull_meV_per_atom": 41, "magnetic_order": "none"}, "notes_on_the_results": {"notes": ["In 10²¹ V/m², Vzz comes out as +2.22 (asymmetry 0.76) at Pd1 and +1.92 (asymmetry 0.88) at Pd2. That isn't given as a value, since it's what is left of large parts that cancel, on which our codes have disagreed.", "By Löwdin's projections, P's p orbital along the axis of Vzz holds 1.26 electrons, and the two across it 1.17 each on average. These counts move charge from anions to cations, so they compare only between sites with like neighbours, and to about 0.03 electron. In our tests an imbalance of under 0.2 electron followed the gradient poorly.", "At Sn, a coarser mesh of k-points may change the gradient by up to a quarter, or by 0.04 × 10²¹ V/m² where it is small.", "Where the asymmetry is near 1, Vzz's sign and axis say little."]}, "run_times": {"this_property": ["r²SCAN single point with electric field gradients, 2 runs (12 atoms): 18 s (420 k-points) and 26 s (840 k-points) on 16 vCPUs (AMD EPYC).", "r²SCAN single point (12 atoms, 420 k-points): 25 s on 16 vCPUs (AMD EPYC).", "Together these used 18 vCPU-minutes."]}}